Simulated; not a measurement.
{"formula": "Er3Pt2Ga9", "space_group": "Immm", "property": "Bader charges", "method": {"name": "r²SCAN, with Bader's analysis of the density", "program": "our DFT code", "known_error": "In our tests on ten compounds of lanthanides with 4f in the core, our DFT code's charge on the lanthanide was 0.03 to 0.08 e higher than VASP's, and no other element's differed by more."}, "notes": ["Sites are numbered by element in the order of the structure's list, and are given only where an element's atoms differ by 0.05 e or more.", "A Bader charge is not an oxidation state: in a salt it's usually smaller, and in an alloy it also counts how the atoms share the space.", "Our own script averages the atoms' charges, and gives any maximum of the density on a bond between two like atoms of a non-metal or metalloid to those atoms.", "Electrons between the atoms, as in an electride, count as an atom's unless the density has a maximum there.", "The values leave out spin–orbit coupling.", "The remaining notes are on the crystal's structure and ground state.", "Er is calculated as trivalent, with its 4f electrons held in the core, so their moment and levels are left out. Its PAW file is pslibrary's, regenerated with an added f projector that was set by agreement with VASP.", "The ground state's values with spin–orbit coupling are our DFT code's without it, plus the changes that VASP finds in r²SCAN, since our DFT code can't add it with our PAW files that hold 4f electrons in the core."], "values": {"mean_charges_e": {"Er": 1.58, "Pt": -1.46, "Ga": -0.2}, "charges_of_unlike_sites_e": {"Ga1": -0.27, "Ga2": -0.01, "Ga3": -0.37}, "mean_basin_volumes_Å3": {"Er": 16.2, "Pt": 23.1, "Ga": 17.4}}, "structure": {"cell": {"a": 4.155, "b": 9.935, "c": 12.164}, "sites": [["Er", "2a", 0, 0, 0], ["Er", "4i", 0, 0, 0.3233], ["Pt", "4h", 0, 0.226, 0.5], ["Ga", "2d", 0.5, 0, 0.5], ["Ga", "8l", 0, 0.2803, 0.1303], ["Ga", "8l", 0, 0.3757, 0.3318]], "relaxed_in": "r²SCAN", "starting_structure": "a calculated one from the Materials Project"}, "ground_state": {"method": "r²SCAN", "program": "our DFT code", "energy_above_hull_meV_per_atom": 21, "magnetic_order_without_4f_moments": "none"}, "run_times": {"this_property": ["Our DFT code, r²SCAN single point with Bader charges (14 atoms, 375 k-points): 22 s on 16 vCPUs (AMD EPYC)."]}}